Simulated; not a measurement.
{"property": "binding energies and charge levels of a defect pair", "host": "4H-SiC", "formula": "SiC", "space_group": "P6_3mc", "defect": "As on a site of Si next to Mg on a site of Si", "symbol": "As_Si–Mg_Si", "method": "The defects' values and the gaps are calculated by DFT, and not measured. The main ones are the hybrid HSE06's, with r²SCAN's beside them where those were obtained. The program is the DFT code, a plane-wave PAW code, at 420 eV, with one mean-value k-point in each supercell. In every functional the cell is held at r²SCAN's lattice, and the host's sites and the distances between them are r²SCAN's. At each charge r²SCAN relaxed many starts in the small cell (sites, bonds made or broken, spins and random moves), and the best of those in the main cell. HSE06 then relaxed the best few at the charges that might be stable, with further starts where a carrier might settle on one atom. In the main cell the lowest states' energies add r²SCAN's change from that k-point to a 2×2×2 mesh. Charged cells have Kumagai and Oba's correction (Phys. Rev. B 89, 195205), by our own code, with the static permittivity. Band edges are the perfect crystal's in the same functional, a hybrid's from a coarse mesh plus r²SCAN's change to a fine one, and they aren't shifted to the measured gap. As a check of the size, r²SCAN's lowest structures were relaxed again in the large cell. There is no spin–orbit coupling, dispersion term or vibrational energy. Each run's spin is collinear and fixed. Open shells with no net spin were tried only on dangling bonds in a covalent crystal, or where some moments had turned over by themselves. Holes on separate anions were mostly tried only with parallel spins, so their net spin is undecided.", "known_error": "Against 60 measured levels of pairs, most of them in Si and none a deep one in an oxide, this method's HSE06 missed by 0.09 eV on average and by at most 0.42, so close levels or spins may be in the wrong order, and 14 of the 60 came out metastable or at or beyond a band's edge. Against 18 measured binding energies HSE06 missed by 0.21 eV on average and by at most 0.74, nearly always binding too strongly. Other functionals' values weren't checked against measurements. Levels in wide-gap oxides and nitrides are probably less sure, since they move with the share of exact exchange. The large cell moved about 95% of r²SCAN's levels and bindings by 0.09 eV or less, though it tends to move a layered host's further. Searching 61 defects again, with three times the random moves, found a lower state in HSE06 for 5 of them, by 0.2 to 0.5 eV, and at 7 of 183 stable charges.", "definitions": "The two parts are nearest neighbours of their kinds of site, and an interstitial lies beside its partner or on an atom beside it. A binding energy is the separate parts' energy less the pair's, so it's positive where they attract. At a fixed charge the parts share it in the cheapest way that their counted states allow, which may leave a hole (h⁺) or an electron (e⁻) to the crystal. At a given Fermi level each has its own stable charge, and electrons come and go at that level. A neutral defect is the lowest of its neutral state and its charged ones with their carriers given to the crystal, at the band's edge or self-trapped. Each charge has the lowest sites, shape and spin that were found for it, so a level may join states on unlike sites. Levels are thermodynamic. Stable charges, structures and unlabelled values are HSE06's. A level at or just beyond an edge is of a localised state, and may lie inside the real gap, above all where HSE06's is too narrow. Another functional's values are for the same charges, from its own valence band, and may lie outside its own gap. They're left out where no such state was obtained in it, or its lowest isn't counted. A state isn't counted if a carrier has over 30% of its weight spread on the far half of the atoms, so shallow, hydrogen-like levels are missing, and such a donor or acceptor shows as charged across the gap. Nor is one in which the host breaks down at an extreme charge, by joining its anions with more holes than the parts bring or by further atoms leaving their sites, though most that have a milder charge's shape do count, as do most pairs with v_O at +2. Such states weren't searched in full. A state's energy is its cell's less the perfect cell's, with its electrons exchanged at the valence band's top and no reservoir for its atoms. Its nearest atoms are in Å from its middle. An atom's moment is the spin in its share of the cell, which can be a neighbour's dangling bond's. A small v is a vacancy.", "notes_with_values_in_HSE06_unless_they_name_another_method": [], "band_gap_eV": {"HSE06": 3.14, "r2SCAN": 2.6}, "binding_energies": {"at_fixed_charge": [{"reaction": "As_Si(+1) + Mg_Si(0) → As_Si–Mg_Si(+1)", "binding_eV": {"HSE06": 0.16, "r2SCAN": 0.16, "r2SCAN_in_the_large_cell": 0.17}}, {"reaction": "As_Si(+1) + Mg_Si(-1) → As_Si–Mg_Si(0)", "binding_eV": {"HSE06": 0.5, "r2SCAN": 0.48, "r2SCAN_in_the_large_cell": 0.47}}, {"reaction": "As_Si(+1) + Mg_Si(-2) → As_Si–Mg_Si(-1)", "binding_eV": {"HSE06": 0.88, "r2SCAN": 0.86, "r2SCAN_in_the_large_cell": 0.85}}], "by_fermi_level_in_HSE06": [{"fermi_level": "the valence band's top", "reaction": "As_Si(+1) + Mg_Si(+1) + e⁻ → As_Si–Mg_Si(+1)", "binding_eV": {"HSE06": -0.16}}, {"fermi_level": "mid-gap", "reaction": "As_Si(+1) + Mg_Si(-2) → As_Si–Mg_Si(-1)", "binding_eV": {"HSE06": 0.88}}, {"fermi_level": "the conduction band's bottom", "reaction": "As_Si(+1) + Mg_Si(-2) → As_Si–Mg_Si(-1)", "binding_eV": {"HSE06": 0.88}}], "between_neutral_defects_in_HSE06": {"binding_eV": {"HSE06": 2.96}, "with_their_carriers_in_the_crystal": ["As_Si(+1)"]}, "further_apart_in_r2SCAN": {"charge": -1, "about": "Some pairings beyond nearest neighbours, on the nearest pair's kinds of site, each relaxed once at its spin, with no search. A negative energy means that it's bound more strongly.", "pairings": [{"sites_apart_Å": 4.36, "energy_above_the_nearest_pair_eV": {"r2SCAN": 0.17}}, {"sites_apart_Å": 4.36, "energy_above_the_nearest_pair_eV": {"r2SCAN": 0.18}}, {"sites_apart_Å": 4.36, "energy_above_the_nearest_pair_eV": {"r2SCAN": 0.19}}]}}, "stable_charges_in_HSE06": [1, 0, -1], "charge_transition_levels": [{"transition": "(+1/0)", "above_valence_band_eV": {"HSE06": 0.34, "r2SCAN": 0.11, "r2SCAN_in_the_large_cell": 0.13}, "below_conduction_band_in_HSE06_eV": 2.8}, {"transition": "(0/-1)", "above_valence_band_eV": {"HSE06": 0.78, "r2SCAN": 0.5, "r2SCAN_in_the_large_cell": 0.47}, "below_conduction_band_in_HSE06_eV": 2.36}], "parts_alone": {"As_Si": {"stable_charges_in_HSE06": [1], "charge_transition_levels": []}, "Mg_Si": {"stable_charges_in_HSE06": [1, 0, -1, -2], "charge_transition_levels": [{"transition": "(+1/0)", "above_valence_band_eV": {"HSE06": 0.32, "r2SCAN": 0.02, "r2SCAN_in_the_large_cell": 0.07}, "below_conduction_band_in_HSE06_eV": 2.82}, {"transition": "(0/-1)", "above_valence_band_eV": {"HSE06": 0.69, "r2SCAN": 0.43, "r2SCAN_in_the_large_cell": 0.44}, "below_conduction_band_in_HSE06_eV": 2.45}, {"transition": "(-1/-2)", "above_valence_band_eV": {"HSE06": 1.15, "r2SCAN": 0.88, "r2SCAN_in_the_large_cell": 0.84}, "below_conduction_band_in_HSE06_eV": 1.99}]}}, "states": [{"method": "HSE06, with r²SCAN's change to the finer mesh in its energy", "charge": 3, "stable_for_fermi_levels_eV": null, "net_spin_μB": 0, "structure": "One As lies on a 4-fold site of Si, with 4 C at 1.87 to 1.94 Å. One Mg lies on a 4-fold site of Si, with 4 C at 2.08 to 2.17 Å. Those two atoms are 3.13 Å apart.", "energy_eV": {"HSE06": -5501.693}, "of_which_Kumagai_Oba_correction_eV": 1.34}, {"method": "HSE06, with r²SCAN's change to the finer mesh in its energy", "charge": 2, "stable_for_fermi_levels_eV": null, "net_spin_μB": 3, "structure": "One As lies on a 4-fold site of Si, with 4 C at 1.89 to 1.93 Å. One Mg lies on a 4-fold site of Si, with 4 C at 2.11 to 2.17 Å. Those two atoms are 3.23 Å apart. Its largest moments, in μB, are 0.53 on C, 0.49 on C, 0.48 on C, 0.37 on C and 0.17 on Mg.", "energy_eV": {"HSE06": -5502.899}, "of_which_Kumagai_Oba_correction_eV": 0.739}, {"method": "HSE06, with r²SCAN's change to the finer mesh in its energy", "charge": 1, "stable_for_fermi_levels_eV": [0.0, 0.34], "net_spin_μB": 2, "structure": "One As lies on a 4-fold site of Si, with 4 C at 1.87 to 1.93 Å. One Mg lies on a 4-fold site of Si, with 4 C at 2.07 to 2.13 Å. Those two atoms are 3.13 Å apart. Its largest moments, in μB, are 0.50 on C, 0.40 on C, 0.35 on C and 0.11 on Mg.", "energy_eV": {"HSE06": -5503.113}, "of_which_Kumagai_Oba_correction_eV": 0.209, "nearest_atoms": ["As 0.77 0.44 1.29", "Mg -0.77 -0.44 -1.29", "C -0.79 -0.46 0.78", "C 2.35 -0.45 0.63", "C 0.79 2.26 0.63", "C 0.80 0.46 3.22", "C -0.76 1.55 -1.96", "C 0.97 -1.43 -1.97", "C -2.52 -1.45 -1.97"], "next_state_found": {"method": "HSE06, with r²SCAN's change to the finer mesh in its energy", "higher_by_eV": {"HSE06": 0.05}, "net_spin_μB": 2, "structure": "One Mg lies on a 4-fold site of Si, with 4 C at 2.05 to 2.14 Å. One As lies on a 4-fold site of Si, with 4 C at 1.87 to 1.93 Å. Those two atoms are 3.11 Å apart. Its largest moments, in μB, are 0.54 on C, 0.41 on C, 0.33 on C and 0.12 on Mg."}}, {"method": "HSE06, with r²SCAN's change to the finer mesh in its energy", "charge": 0, "stable_for_fermi_levels_eV": [0.34, 0.78], "net_spin_μB": 1, "structure": "One Mg lies on a 4-fold site of Si, with 4 C at 2.06 to 2.17 Å. One As lies on a 4-fold site of Si, with 4 C at 1.86 to 1.93 Å. Those two atoms are 3.08 Å apart. Its largest moments, in μB, are 0.57 on C.", "energy_eV": {"HSE06": -5502.773}, "of_which_Kumagai_Oba_correction_eV": 0, "nearest_atoms": ["Mg 0.75 1.35 0.00", "As -0.75 -1.35 0.00", "C 0.80 -0.61 -0.69", "C -0.79 -3.17 -0.62", "C -2.33 -0.43 -0.63", "C -0.77 -1.33 1.93", "C -0.92 2.32 -0.69", "C 0.79 1.34 2.08", "C 2.54 2.36 -0.70"], "next_state_found": {"method": "HSE06, with r²SCAN's change to the finer mesh in its energy", "higher_by_eV": {"HSE06": 0.03}, "net_spin_μB": 1, "structure": "One As lies on a 4-fold site of Si, with 4 C at 1.86 to 1.94 Å. One Mg lies on a 4-fold site of Si, with 4 C at 2.05 to 2.17 Å. Those two atoms are 3.15 Å apart. Its largest moments, in μB, are 0.51 on C."}}, {"method": "HSE06, with r²SCAN's change to the finer mesh in its energy", "charge": -1, "stable_for_fermi_levels_eV": [0.78, 3.14], "net_spin_μB": 0, "structure": "One Mg lies on a 4-fold site of Si, with 4 C at 2.07 to 2.10 Å. One As lies on a 4-fold site of Si, with 4 C at 1.84 to 1.93 Å. Those two atoms are 3.12 Å apart.", "energy_eV": {"HSE06": -5501.992}, "of_which_Kumagai_Oba_correction_eV": 0.1, "nearest_atoms": ["Mg 0.77 1.36 0.00", "As -0.77 -1.36 0.00", "C 0.78 -0.63 -0.69", "C -0.80 -3.18 -0.61", "C -2.35 -0.45 -0.62", "C -0.78 -1.35 1.93", "C 2.47 2.31 -0.68", "C -0.95 2.30 -0.68", "C 0.76 1.32 2.09"], "next_state_found": {"method": "HSE06, with r²SCAN's change to the finer mesh in its energy", "higher_by_eV": {"HSE06": 0.09}, "net_spin_μB": 0, "structure": "One As lies on a 4-fold site of Si, with 4 C at 1.85 to 1.94 Å. One Mg lies on a 4-fold site of Si, with 4 C at 2.06 to 2.09 Å. Those two atoms are 3.11 Å apart."}}], "search": {"charges_tried": [-3, -2, -1, 0, 1, 2, 3], "r2SCAN_relaxations_in_the_small_cell": 350, "r2SCAN_relaxations_in_the_main_cell": 32, "HSE06_relaxations": 15}, "host_crystal": {"lattice": "relaxed in r²SCAN", "primitive_cell_Å": ["3.0775 0.0000 0.0000", "-1.5388 2.6652 0.0000", "0.0000 0.0000 10.0765"], "atoms_Å": ["Si 0.0000 0.0000 10.0762", "Si 0.0000 0.0000 5.0380", "Si 0.0000 1.7768 2.5194", "Si 1.5388 0.8884 7.5577", "C 0.0000 0.0000 1.8885", "C 0.0000 0.0000 6.9268", "C 0.0000 1.7768 4.4143", "C 1.5388 0.8884 9.4526"], "static_permittivity_in_r2SCAN_xx_yy_zz": [9.7, 9.7, 10.4], "supercells": {"small": {"atoms": 96, "nearest_image_Å": 10.7}, "main": {"atoms": 160, "nearest_image_Å": 12.3, "matrix": [[0, 4, 0], [2, -1, -1], [-5, -2, 0]], "k_point": [0.188, 0.145, 0.25]}, "large": {"atoms": 320, "nearest_image_Å": 15.9}}}, "run_times": ["search of many r²SCAN relaxations, four at a time, in the small cell, 11 runs (96 atoms): 590 to 1,011 s each on 16 vCPUs (AMD EPYC).", "r²SCAN relaxation, in the main cell, 36 runs: 28 to 218 s each on 8 vCPUs (AMD EPYC, Intel Xeon).", "HSE06 band edges, in the primitive cell (8 atoms): 8 s on 32 vCPUs (AMD EPYC).", "r²SCAN band edges, in the primitive cell, 2 runs (8 atoms): 6 to 10 s each on 32 vCPUs (AMD EPYC).", "HSE06 relaxation, in the main cell, 16 runs: 5 to 10 s each on one H100.", "r²SCAN single point, in the main cell on 2×2×2 k-points, 33 runs: 35 to 91 s each on 16 vCPUs (AMD EPYC, Intel Xeon).", "r²SCAN single point, in the main cell, 14 runs: 21 to 53 s each on 8 vCPUs (AMD EPYC).", "r²SCAN relaxation, in the large cell: 31 s on 32 vCPUs (AMD EPYC).", "r²SCAN relaxation, in the large cell, 3 runs: 5 to 8 s each on one H100."]}